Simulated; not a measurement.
{"property": "energy of a planar fault", "host": "AlAs", "host_structure": "zinc-blende", "fault": "intrinsic stacking fault on (1 1 1)", "condition": "+3% of normal strain", "series": ["The intrinsic stacking fault on (1 1 1) in zinc-blende AlAs, by normal strain"], "definition": "The energy is the excess over the perfect crystal, for each unit of the fault's area. The strain lies along the normal, with the plane's lattice held. Every functional's energy is at r²SCAN's constant normal stress, and counts the work done against that, which is most of the strain's effect, so their agreement on it says little.", "method": "r²SCAN, with plane waves and PAW, in a periodic cell of 28 atoms with no vacuum, and one fault in its 47 Å. The stacking defines the structure, so none was searched for. The atoms and the cell relaxed along the normal, keeping the threefold symmetry. The plane waves faded out smoothly about a cutoff of 390 eV, with Gaussian smearing of 0.01 eV, and energies are taken to zero width. It was relaxed on 7×7×1 k-points, and its energy is on 12×12×1. The DFT code's search for lower electronic states ran on each final structure, and included magnetic ones. HSE06, PBEsol and LDA repeated it as single points on r²SCAN's structures, at 300, 300 and 300 eV. The structures were scaled by 0.999 for PBEsol and 0.991 for LDA, which brings the pure host to that functional's own volume. HSE06 took the coarser mesh, and its energies add r²SCAN's change from that to the finer one. TASK gave band edges alone. There is no spin–orbit coupling, and no vibration or temperature. Neighbours are listed out to 3.00 Å, or to 1.22 times the nearest one's distance if that is more.", "known_errors": "Against measured intrinsic, I2 and single Shockley faults in 20 semiconductors, the median error was 10% (6 mJ/m²) in r²SCAN, 11% in HSE06, 18% in PBEsol and 29% in LDA. r²SCAN missed by a factor of 1.7 to 4.6 in ZnO, where it was low, and in GaN, InN, BeO, ZnS and ZnSe, where it was high. Other stackings' energies weren't checked. Cells half as long again moved 14 faults' energies by 1.2 mJ/m² (0.5%) on average, and at most by 9 (2.5%). The effect of strain or of carriers hasn't been checked against measurements.", "fault_energy_mJ_per_m2": {"r2SCAN": 17.6, "HSE06": 15.8, "PBEsol": 11.2, "LDA": 12.2}, "agreement": "The methods agree on the sign. They span 6.4, or 45% of their mean size.", "band_edges": {"about": "These are one-electron levels of the repeated cell, with no exciton. Each shift is from the perfect crystal's edge, aligned by the atoms' potentials midway between faults, and a narrowing over the gap means that the bands overlap. r²SCAN looked for the edges at the crystal's valleys and along lines of the plane's zone, and the other functionals took its best k-points, which are in the cell's first two reciprocal vectors. A share is a level's within 4 Å of a fault's middle, where 21% of the atoms lie. A level that the fault binds weakly or repels depends on the faults' spacing, and on the field that their steps of potential leave between them. A shift away from the gap comes from the repetition, and a lone fault has none. Against 12 measured falls of an exciton's energy at stacking faults, HSE06's narrowing had a median error of 23% (0.03 eV). It was within 15% for six of seven faults in 4H-SiC and 78% too large for the (4,1) fault, and 31 to 52% too small in GaN, ZnO and GaAs. Other boundaries' levels weren't checked. Cells half as long again moved five narrowings by 0.02 eV (14%) on average, and more than doubled 3C-SiC's, which is polar.", "HSE06": {"perfect_gap_eV": 2.033, "narrowing_eV": -0.009, "last_filled_level": {"shift_eV": 0.024, "share_near_a_fault": 0.53, "k_in_the_plane": [0.0, 0.0]}, "first_empty_level": {"shift_eV": 0.033, "share_near_a_fault": 0.09, "k_in_the_plane": [0.5, 0.5]}}, "r2SCAN": {"perfect_gap_eV": 1.75, "narrowing_eV": -0.012, "last_filled_level": {"shift_eV": 0.02, "share_near_a_fault": 0.5, "k_in_the_plane": [0.0, 0.0]}, "first_empty_level": {"shift_eV": 0.032, "share_near_a_fault": 0.09, "k_in_the_plane": [0.5, 0.5]}}, "TASK": {"perfect_gap_eV": 2.411, "narrowing_eV": -0.019, "last_filled_level": {"shift_eV": 0.019, "share_near_a_fault": 0.46, "k_in_the_plane": [0.0, 0.0]}, "first_empty_level": {"shift_eV": 0.038, "share_near_a_fault": 0.07, "k_in_the_plane": [0.5, 0.5]}}, "agreement_on_the_narrowing": "A method is within 0.01 of zero, so the sign is unsure. They span 0.01, or 75% of their mean size."}, "rise_in_an_electron's_potential_energy_across_the_fault_towards_the_cation_face_eV": {"r2SCAN": 0.036, "HSE06": 0.04, "PBEsol": 0.035, "LDA": 0.033}, "at_the_fault_r2SCAN": {"energy_for_each_cell_of_the_plane_meV": 15.4, "area_of_that_cell_ang2": 13.96, "on_the_coarser_mesh_mJ_per_m2": 17.8, "expansion_along_the_normal_ang": 0.018, "layers_by_cubic_or_hexagonal_stacking": "cccccchhcccccc", "nearest_inequivalent_atoms": [{"element": "As", "height_ang": -3.82, "stacking": "cubic", "neighbours_ang": "3 Al at 2.477, 1 Al at 2.508", "bader_charge_e": -2.09}, {"element": "Al", "height_ang": -2.95, "stacking": "hexagonal", "neighbours_ang": "3 As at 2.477, 1 As at 2.516", "bader_charge_e": 2.08}, {"element": "As", "height_ang": -0.44, "stacking": "hexagonal", "neighbours_ang": "3 Al at 2.477, 1 Al at 2.516", "bader_charge_e": -2.08}, {"element": "Al", "height_ang": 0.44, "stacking": "hexagonal", "neighbours_ang": "3 As at 2.477, 1 As at 2.515", "bader_charge_e": 2.08}, {"element": "As", "height_ang": 2.95, "stacking": "hexagonal", "neighbours_ang": "3 Al at 2.475, 1 Al at 2.515", "bader_charge_e": -2.08}, {"element": "Al", "height_ang": 3.82, "stacking": "cubic", "neighbours_ang": "3 As at 2.475, 1 As at 2.508", "bader_charge_e": 2.09}]}, "perfect_crystal_r2SCAN": {"space_group": "F-43m (216)", "unstrained_cell_to_which_the_indices_refer": {"a_ang": 5.679, "b_ang": 5.679, "c_ang": 5.679, "alpha": 90.0, "beta": 90.0, "gamma": 90.0}, "bulk_modulus_at_fixed_shape_and_sites_GPa": 76, "unstrained_gap_eV": 1.81, "stress_xx_yy_zz_GPa_tension_positive": [1.0, 1.0, 4.3], "atoms": [{"element": "As", "neighbours_ang": "3 Al at 2.476, 1 Al at 2.509", "bader_charge_e": -2.08}, {"element": "Al", "neighbours_ang": "3 As at 2.476, 1 As at 2.509", "bader_charge_e": 2.08}]}, "structure_r2SCAN": {"space_group": "P3m1 (156)", "cell_ang": [[4.016, 0.0, 0.0], [2.008, 3.478, 0.0], [0.0, 0.0, 47.297]], "atoms_ang": ["Al 0.000 0.000 -0.010", "As 0.000 0.000 2.499", "Al 4.016 2.318 3.367", "As 4.016 2.318 5.876", "Al 2.008 1.159 6.744", "As 2.008 1.159 9.253", "Al 0.000 0.000 10.121", "As 0.000 0.000 12.630", "Al 4.016 2.318 13.499", "As 4.016 2.318 16.007", "Al 2.008 1.159 16.875", "As 2.008 1.159 19.384", "Al 0.000 0.000 20.256", "As 0.000 0.000 22.772", "Al 2.008 1.159 23.643", "As 2.008 1.159 26.159", "Al 0.000 0.000 27.026", "As 0.000 0.000 29.534", "Al 4.016 2.318 30.402", "As 4.016 2.318 32.911", "Al 2.008 1.159 33.779", "As 2.008 1.159 36.288", "Al 0.000 0.000 37.156", "As 0.000 0.000 39.665", "Al 4.016 2.318 40.533", "As 4.016 2.318 43.042", "Al 2.008 1.159 43.910", "As 2.008 1.159 46.419"]}, "run_times": ["r²SCAN relaxation of the perfect crystal, in the DFT code (2 atoms): 7 s on 8 vCPUs (AMD EPYC).", "r²SCAN relaxation of a fault, with single points of it and of the perfect crystal, in the DFT code (28 atoms): 119 s on 16 vCPUs (AMD EPYC 9R45).", "HSE06 single points on r²SCAN's structures, in the DFT code (28 atoms): 582 s on 16 vCPUs (AMD EPYC 9755).", "PBEsol search for the perfect crystal's volume, in the DFT code (2 atoms): 4 s on 8 vCPUs (AMD EPYC).", "PBEsol single points on r²SCAN's structures, in the DFT code (28 atoms): 80 s on 16 vCPUs (Intel Xeon 6975P-C).", "LDA search for the perfect crystal's volume, in the DFT code (2 atoms): 10 s on 8 vCPUs (Intel Xeon).", "LDA single points on r²SCAN's structures, in the DFT code (28 atoms): 83 s on 16 vCPUs (AMD EPYC 9755).", "TASK single points on r²SCAN's structures, in the DFT code (28 atoms): 257 s on 16 vCPUs (AMD EPYC 9755)."]}